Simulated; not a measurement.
{"formula": "Sr2ZnSbN", "space_group": "P2_1/m", "property": "relaxed structure and formation energy", "method": {"name": "r²SCAN+rVV10", "program": "dft", "known_error": "On compounds with a large volume per atom in our tests, it missed measured formation enthalpies by 0.06 eV per atom and volumes by 1.7% on average. Its competing phases and elements may have used any of our builds. Put on one zero, their energies agreed within 0.13 meV per atom in nine of ten, but about one magnetic run in fifty ended in another state."}, "notes": ["A learned potential took the relaxation's first steps, and DFT finished it. No distortion of lower symmetry was looked for, except any that an order of spins or orbitals brings, so the crystal may be unstable against one.", "The values with spin–orbit coupling rest on a further run, with no atom moved. All the others leave it out.", "The hull is built from a list of measured and predicted phases of these elements, in the same method. Most of those were relaxed by a learned potential and then loosely by DFT, which in a few left the potential's cell as it was.", "A label such as Sr1 counts that element's sites, in the structure's order.", "Our list of phases has no other structure of this formula, so none was compared.", "Without spin–orbit coupling, a narrow gap in r²SCAN+rVV10 of a compound of Sb, Te, Hg or Tl can be too wide as well as too narrow."], "caution": "Some of these results are doubtful; see the notes after them.", "structure": {"cell": {"a": 7.069, "b": 4.184, "c": 8.776, "beta": 108.42}, "sites": [["Sr", "2e", 0.1888, 0.25, 0.3687], ["Sr", "2e", 0.1959, 0.25, 0.9686], ["Zn", "2e", 0.5506, 0.25, 0.7585], ["Sb", "2e", 0.68, 0.25, 0.3011], ["N", "2e", 0.8327, 0.25, 0.8316]], "relaxed_in": "r²SCAN+rVV10", "before_relaxation": {"source": "a calculated one from the Alexandria database", "space_group": "P2_1/m", "cell": {"a": 7.159, "b": 4.225, "c": 8.911, "beta": 108.53}, "sites": [["Sr", "2e", 0.1892, 0.25, 0.368], ["Sr", "2e", 0.1945, 0.25, 0.9678], ["Zn", "2e", 0.5507, 0.25, 0.759], ["Sb", "2e", 0.6821, 0.25, 0.302], ["N", "2e", 0.834, 0.25, 0.8315]]}}, "values": {"formation_energy_eV_per_atom": -0.945, "energy_above_hull_meV_per_atom": 0, "cohesive_energy_eV_per_atom": 3.58, "band_gap_eV": 0.66, "gap_is_direct": false, "least_direct_gap_eV": 1.13, "density_g_per_cm3": 5.08, "volume_Å3_per_atom": 24.62, "magnetic_order": "none", "formation_energy_with_spin_orbit_eV_per_atom": -0.945, "band_gap_with_spin_orbit_eV": 0.64, "least_direct_gap_with_spin_orbit_eV": 1.12, "dimensions_of_bonding": 3, "is_polar": false, "nearest_neighbours_Å": {"Zn–N": 1.89, "Sr–N": 2.47, "Zn–Sb": 2.6}, "neighbours": {"Sr1": "2 N at 2.71 Å (101° apart), 2 Zn at 3.21 Å and 3 Sb (2 at 3.45 and 1 at 3.46 Å) [1 more Sb at 3.70 Å]", "Sr2": "3 N (1 at 2.47 and 2 at 2.78 Å), 2 Zn at 3.26 Å and 2 Sb at 3.47 Å [1 more Sb at 3.73 Å]", "Zn": "1 N at 1.89 Å, 2 Sb at 2.60 Å and 4 Sr (2 at 3.21 and 2 at 3.26 Å)", "Sb": "2 Zn at 2.60 Å (107° apart) and 5 Sr (2 at 3.45, 1 at 3.46 and 2 at 3.47 Å) [2 more Sr at 3.70 to 3.73 Å]", "N": "1 Zn at 1.89 Å and 5 Sr (1 at 2.47, 2 at 2.71 and 2 at 2.78 Å) [NZnSr₅ octahedron, uneven bonds, angles 80 to 101°]"}, "shortest_distances_of_other_pairs_Å": {"Sr–Sr": 3.53}, "lowest_mixture_of_other_formulas": [{"formula": "Sr2ZnN2", "space_group": "I4/mmm", "share_of_atoms": 0.5, "formation_energy_eV_per_atom": -0.77, "structure_is_from": "the Materials Project"}, {"formula": "Sr2ZnSb2", "space_group": "Ibam", "share_of_atoms": 0.5, "formation_energy_eV_per_atom": -1.017, "structure_is_by_analogy": true}], "energy_above_that_mixture_meV_per_atom": -52}, "notes_on_the_results": {"notes": ["With a gap as narrow as this crystal's, r²SCAN+rVV10 can put the wrong valley lowest, as it does in Ge.", "Through its 2 N, Sr1 shares an edge with 1 Sr, and corners with 6 Sr (Sr–N–Sr 99 to 173°). Through its 3 N, Sr2 shares edges with 3 Sr, and corners with 6 Sr (Sr–N–Sr 98 to 173°). That count leaves out Zn and Sb.", "The formation energy is relative to fcc Sr (ferromagnetic in r²SCAN+rVV10, unlike the real metal; the moments lower that metal by about 8 meV per Sr atom), hcp Zn, rhombohedral Sb and N₂ molecules.", "The relaxed crystal is itself among the listed phases, one from Alexandria.", "No moments survive from a start with parallel spins.", "The band gap is indirect, from Γ to a point near k = (0.32, 0.5, −0.24). The least direct gap lies at Γ. Here k is in the reciprocal axes of the conventional cell."]}, "run_times": {"relaxation_and_ground_state": ["The learned potential PET-MAD, first guess at the structure, which DFT may not use (10 atoms): 19 s on 4 vCPUs (AMD EPYC).", "r²SCAN+rVV10 single point, 3 runs (10 atoms): from 10 s (50 k-points) to 19 s (144 k-points) on 4 vCPUs (AMD EPYC), summing to 45 s.", "r²SCAN+rVV10 single point (10 atoms, 192 k-points): 9 s on 16 vCPUs (AMD EPYC).", "r²SCAN+rVV10 relaxation (10 atoms, 72 k-points, 5 steps): 10 s on 16 vCPUs (AMD EPYC).", "r²SCAN+rVV10 single point with band energies (10 atoms, 96 k-points, bands at 155 k-points): 10 s on 16 vCPUs (AMD EPYC).", "r²SCAN+rVV10 single point with band energies, 2 runs (10 atoms, 96 k-points): 15 s (bands at 15 k-points) and 16 s (bands at 10 k-points) on 4 vCPUs (AMD EPYC).", "r²SCAN+rVV10+SOC single point with band energies (10 atoms, 50 k-points, bands at 13 k-points): 12 s on 16 vCPUs (AMD EPYC).", "Together these used 17 vCPU-minutes."]}}